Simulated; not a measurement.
{"formula": "TiNb2Rh9", "space_group": "P4/mmm", "property": "electric field gradients and quadrupole couplings", "method": {"name": "r²SCAN", "program": "dft", "known_error": "In our tests on 74 crystals, 83 quadrupole couplings of various elements lay typically 10% from the measured ones, and within 25% four times in five, though small ones can be far off."}, "notes": ["The gradients are for atoms at rest. Vzz is the tensor's principal value of largest size. A coupling is the size of eQVzz/h, for the isotope's tabulated quadrupole moment Q (Stone, IAEA, INDC(NDS)-0833, 2021). A site's number counts its element's sites in the structure's order."], "caution": "Some of these results are doubtful; see the notes after them.", "values": {"sites": {"Ti": {"Vzz_1e21_V_per_m2": 0.17, "asymmetry": 0.0, "isotope": "49Ti", "quadrupole_coupling_size_MHz": 1.01, "highest_NQR_line_MHz": 0.216}, "Nb": {"Vzz_1e21_V_per_m2": -0.13, "asymmetry": 0.0, "Vzz_axis": "along c", "isotope": "93Nb", "quadrupole_coupling_size_MHz": 1.03, "highest_NQR_line_MHz": 0.172}, "Rh1": {"Vzz_1e21_V_per_m2": -2.96, "asymmetry": 0.0}, "Rh2": {"Vzz_1e21_V_per_m2": -2.92, "asymmetry": 0.04}, "Rh3": {"Vzz_1e21_V_per_m2": -3.24, "asymmetry": 0.0}, "Rh4": {"Vzz_1e21_V_per_m2": -3.38, "asymmetry": 0.02}}}, "structure": {"cell": {"a": 3.852, "c": 11.549}, "sites": [["Ti", "1a", 0, 0, 0], ["Nb", "2g", 0, 0, 0.3305], ["Rh", "1c", 0.5, 0.5, 0], ["Rh", "2e", 0, 0.5, 0.5], ["Rh", "2h", 0.5, 0.5, 0.3329], ["Rh", "4i", 0, 0.5, 0.1651]], "relaxed_in": "r²SCAN", "starting_structure": "a calculated one from the Alexandria database"}, "ground_state": {"method": "r²SCAN", "program": "dft", "energy_above_hull_meV_per_atom": 0, "magnetic_order": "none"}, "notes_on_the_results": {"notes": ["At Nb, a coarser mesh of k-points changes the gradient by 6%.", "By Löwdin's projections, Nb's d orbitals hold 4.12 electrons, and dxy + dx²−y² − (dxz + dyz)/2 − dz² is 0.00, with z along the axis of Vzz. These counts move charge from anions to cations, so they compare only between sites with like neighbours, and to about 0.03 electron. A positive imbalance makes Vzz more positive, but uneven p orbitals, which aren't counted, often outweigh it.", "At Ti, Rh1, Rh2, Rh3 and Rh4, a coarser mesh of k-points may change the gradient by up to a quarter, or by 0.04 × 10²¹ V/m² where it is small."]}, "run_times": {"this_property": ["r²SCAN single point with electric field gradients (12 atoms, 1,152 k-points): 11 s on 16 vCPUs (AMD EPYC).", "r²SCAN single point with electric field gradients (12 atoms, 486 k-points): 14 s on 4 vCPUs (AMD EPYC).", "r²SCAN single point (12 atoms, 486 k-points): 49 s on 4 vCPUs (AMD EPYC).", "Together these used 7.1 vCPU-minutes."]}}